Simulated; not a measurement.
{"formula": "Fe15Pd", "space_group": "Pm-3m", "property": "optical response and colour of a metal", "method": {"name": "r²SCAN", "program": "dft", "known_error": "In our tests on 21 metals, its reflectance near 633 nm missed the measured one by 4 percentage points in the median, but by 19 to 28 in copper, TiN and AuAl₂, and in an earlier test by 38 in VN."}, "notes": ["The spectrum is that of independent particles, without local fields or spin–orbit coupling. The free electrons' damping isn't calculated, but taken as 0.1 eV. The transitions between bands are smeared by 0.1 eV, and their lifetimes, which would smooth peaks and dips, are left out.", "A reflectance is a flat surface's at normal incidence, and the colour is that of its mirror reflection in daylight. They and ε are means over polarisations. The film is free-standing and has that mean ε, and the sunlight is AM1.5G. The sphere is far smaller than the wavelength, and a value for a range is a mean over photon energy. The dip is the lowest clear local minimum from 390 to 750 nm, and its place is only rough.", "These are the figures of the magnetic order that is given, and can change much with that order. The plasma energy and colour can be far off if the moments are false.", "The lowest plasmon is taken as the first energy at which ε₁ rises through zero with an ε₂ under 2, or under 5 if that zero is sharp. The strongest peak of energy loss can lie far higher. Over 8 eV ε₁ often grazes zero, so the plasmon can be many eV wide, and another zero could have counted. Its energy hasn't been tested against measurement.", "The remaining notes are on the crystal's structure and ground state.", "r²SCAN puts the magnetic metals Cr, Fe and Co too low in energy beside many of their compounds, so one that has been made can seem unstable, most of all where that element is among its competing phases.", "r²SCAN can give a metal moments that are too large, or that the real one lacks, and can choose the wrong order."], "structure": {"cell": {"a": 5.763}, "sites": [["Fe", "1a", 0, 0, 0], ["Fe", "3c", 0, 0.5, 0.5], ["Fe", "3d", 0.5, 0, 0], ["Fe", "8g", 0.2455, 0.2455, 0.2455], ["Pd", "1b", 0.5, 0.5, 0.5]], "relaxed_in": "r²SCAN", "starting_structure": "a calculated one, made by putting other elements into a structure from the Materials Project or the Crystallography Open Database and relaxing it with the learned potential PET-OMat"}, "values": {"unscreened_plasma_energy_of_free_electrons_eV": 5.85, "lowest_plasmon_eV": 8.93, "interband_onset_eV": null, "reflectance_percent": {"450 nm": 49, "550 nm": 53, "633 nm": 55, "650 nm": 55}, "permittivity_at_633_nm": {"ε1": -2.3, "ε2": 18}, "dip_in_reflectance": {"wavelength_nm": 440, "reflectance_percent": 49}, "interband_ε2": {"0.5 eV": 25, "0.75 eV": 24, "1 eV": 22, "1.25 eV": 23, "1.5 eV": 21, "2 eV": 18, "3 eV": 15, "5 eV": 5.5}, "plasmonic_quality_−ε1/ε2_at_633_nm": 0.13, "colour_CIELAB": {"L*": 78, "a*": 0, "b*": 4, "C*": 4}, "sunlight_absorbed_by_an_opaque_piece_percent": 38, "daylight_through_a_10_nm_film_percent": 25, "absorption_of_a_small_sphere_in_water_um2_per_um3": {"400 to 700 nm": 16, "700 to 1350 nm": 5.8}, "mean_interband_ε2_from_800_to_2500_nm": 23}, "ground_state": {"method": "r²SCAN", "program": "dft", "energy_above_hull_meV_per_atom": 1, "magnetic_order": "ferromagnetic"}, "notes_on_the_results": {"notes": ["The mean ε₁ first rises through zero at 2.74 eV, but with an ε₂ of 15 that is too damped to count as a plasmon. The lowest zero that is sharp, or has little loss, is the plasmon at 8.93 eV.", "Up to 8 eV, the mean ε₂ of the transitions between bands has local peaks of 19 at 3.6 eV and 5.2 at 7.4 eV. It is already over 1 at 0.3 eV, the lowest energy that is looked at, so no onset is given. A clear window, in which it stays under 1 just above the plasmon, is looked for only where the plasmon lies under 5 eV.", "The absorption of a small sphere of it in water has no strong, clear peak between 0.5 and 5 eV, but rises to 94 μm² per μm³ by 5 eV. The sphere's plasmon needs ε₁ near −3.5 and a small ε₂."]}, "run_times": {"this_property": ["r²SCAN single point with independent-particle optics (16 atoms, 1,024 k-points, 142 empty bands, spin-polarised): 59 min on 16 vCPUs (AMD EPYC)."]}}